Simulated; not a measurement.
{"formula": "Pt2SnGe2", "space_group": "C2/m", "property": "plasma frequency and Fermi velocity", "method": {"name": "r²SCAN", "program": "The DFT code and BoltzTraP2 26.3.1", "known_error": "In our tests on 28 metals, its plasma frequencies missed the measured ones by 13% in the median and were mostly too high, most of all in the magnets Fe and FeSn, at 1.7 and 2.6 times the measured."}, "notes": ["BoltzTraP2 interpolated the bands from 1640 irreducible k-points. The sums over the Fermi surface are at 300 K, without spin–orbit coupling. The plasma frequency is Drude's, unscreened. All electrons are taken to have one mean free path λ, which isn't calculated. Correlations that make electrons heavier are left out."], "values": {"plasma_frequency_eV": 5.38, "rms_fermi_velocity_1e5_m_per_s": 7.61, "resistivity_times_mean_free_path_1e-16_ohm_m2": 14.0, "lowest_plasma_frequency_eV": 4.85, "highest_plasma_frequency_eV": 5.87, "resistivity_times_mean_free_path_along_best_axis_1e-16_ohm_m2": 12.8, "resistivity_times_mean_free_path_along_worst_axis_1e-16_ohm_m2": 15.6}, "structure": {"cell": {"a": 8.832, "b": 3.709, "c": 5.953, "beta": 103.44}, "sites": [["Pt", "4i", 0.2563, 0, 0.8128], ["Sn", "2a", 0, 0, 0], ["Ge", "4i", 0.357, 0, 0.4487]], "relaxed_in": "r²SCAN", "starting_structure": "a calculated one from the Alexandria database"}, "ground_state": {"method": "r²SCAN", "program": "dft", "energy_above_hull_meV_per_atom": 59, "magnetic_order": "none"}, "notes_on_the_results": {"notes": ["The plasma frequency is 5.87 eV along b, 5.38 along [101] and 4.85 at 23° from [10−1], with a root mean square of 5.38. On their own k-mesh, these sums have 0.36 states per eV and atom at the Fermi level.", "The resistivity times λ is 12.8 × 10⁻¹⁶ Ω m² along b, 13.9 at 15° from the normal to the bc plane and 15.6 at 15° from c, with a harmonic mean of 14.0."]}, "run_times": {"this_property": ["r²SCAN single point with band energies (5 atoms, 576 k-points, bands at 218 k-points): 19 s on 4 vCPUs (AMD EPYC).", "r²SCAN single point with band energies, 4 runs (5 atoms, 576 k-points): from 8 s (bands at 320 k-points) to 17 s (bands at 1,640 k-points) on 16 vCPUs (AMD EPYC), summing to 44 s.", "BoltzTraP2, band interpolation and Boltzmann transport, 3 runs (5 atoms, 4 bands): from 13 s (573 irreducible k-points) to 28 s (1,640 irreducible k-points) on 4 vCPUs (Intel Xeon), summing to 56 s.", "Together these used 17 vCPU-minutes."]}}